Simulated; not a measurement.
{"formula": "Ba2AgAuBi2", "space_group": "P-6m2", "property": "relaxed structure and formation energy", "method": {"name": "r²SCAN+rVV10", "program": "our DFT code"}, "notes": ["A learned potential took the relaxation's first steps, and DFT finished it. No distortion of lower symmetry was looked for, except any that an order of spins or orbitals brings, so the crystal may be unstable against one.", "The values with spin–orbit coupling rest on a further run, with no atom moved. All the others leave it out. In our tests on six compounds, our DFT code and VASP differed by 0.01 eV per atom on average in the coupling's effect on the formation energy.", "The hull is built from a list of measured and predicted phases of these elements, in the same method. Most of those were relaxed by a learned potential and then loosely by DFT, which in a few left the potential's cell as it was.", "In our tests the cohesive energies of 22 transition metals missed by 0.4 eV per atom on average, and a compound carries its elements' errors in proportion.", "Without spin–orbit coupling, which lowers free atoms of Tl, Pb, Bi and Po, the cohesive energy is too high.", "The states at the Fermi level are averaged over about 0.1 eV.", "A label such as Bi1 counts that element's sites, in the structure's order.", "The formation energy is relative to bcc Ba, fcc Ag, fcc Au and rhombohedral Bi.", "Our list of phases has no other structure of this formula, so none was compared."], "values": {"formation_energy_eV_per_atom": -0.854, "energy_above_hull_meV_per_atom": 1, "cohesive_energy_eV_per_atom": 3.61, "band_gap_eV": 0.0, "states_at_fermi_level_per_eV_per_atom": 0.03, "unenhanced_sommerfeld_coefficient_mJ_per_K2_per_mol_of_atoms": 0.07, "density_g_per_cm3": 8.51, "volume_Å3_per_atom": 32.45, "magnetic_order": "none", "formation_energy_with_spin_orbit_eV_per_atom": -0.836, "band_gap_with_spin_orbit_eV": 0.0, "states_at_fermi_level_with_spin_orbit_per_eV_per_atom": 0.017, "dimensions_of_bonding": 3, "is_polar": false, "nearest_neighbours_Å": {"Ag–Bi": 2.84, "Au–Bi": 2.84, "Ba–Bi": 3.66}, "neighbours": {"Ba": "6 Bi (3 at 3.66 and 3 at 3.68 Å), 3 Au at 3.66 Å and 3 Ag at 3.68 Å", "Ag": "3 Bi at 2.84 Å and 6 Ba at 3.68 Å", "Au": "3 Bi at 2.84 Å and 6 Ba at 3.66 Å", "Bi1": "3 Au at 2.84 Å and 6 Ba at 3.66 Å", "Bi2": "3 Ag at 2.84 Å and 6 Ba at 3.68 Å"}, "lowest_mixture_of_other_formulas": [{"formula": "BaAgBi", "space_group": "P6_3/mmc", "share_of_atoms": 0.5, "formation_energy_eV_per_atom": -0.791, "structure_is_from": "the Materials Project"}, {"formula": "BaAuBi", "space_group": "P6_3/mmc", "share_of_atoms": 0.5, "formation_energy_eV_per_atom": -0.918}], "energy_above_that_mixture_meV_per_atom": 1}, "structure": {"cell": {"a": 4.927, "c": 9.259}, "sites": [["Ba", "2g", 0, 0, 0.2513], ["Ag", "1c", "1/3", "2/3", 0], ["Au", "1f", "2/3", "1/3", 0.5], ["Bi", "1d", "1/3", "2/3", 0.5], ["Bi", "1e", "2/3", "1/3", 0]], "relaxed_in": "r²SCAN+rVV10", "before_relaxation": {"source": "a calculated one from the Open Quantum Materials Database", "space_group": "P3m1", "cell": {"a": 4.969, "c": 9.423}, "sites": [["Ba", "1a", 0, 0, 0], ["Ba", "1a", 0, 0, 0.4986], ["Ag", "1b", "1/3", "2/3", 0.7462], ["Au", "1c", "2/3", "1/3", 0.2463], ["Bi", "1b", "1/3", "2/3", 0.2516], ["Bi", "1c", "2/3", "1/3", 0.7514]]}}, "notes_on_the_results": {"notes": ["The crystal's relaxation began in space group P3m1 with 6 atoms in the primitive cell, and ended within 0.03 Å of the higher symmetry of space group P-6m2.", "No lower state came from starting with parallel spins.", "It has no gap, as the valence and conduction bands overlap, by at least 0.46 eV.", "With spin–orbit coupling any gap is at most 0.02 eV."], "on_the_method": {"known_error": "On compounds with a large volume per atom in our tests, it missed measured formation enthalpies by 0.06 eV per atom and volumes by 1.7% on average. Its competing phases and elements may have used any of our builds. Put on one zero, their energies agreed within 0.13 meV per atom in nine of ten, but about one magnetic run in fifty ended in another state."}}, "run_times": {"relaxation_and_ground_state": ["The learned potential PET-MAD, first guess at the structure, which DFT may not use (6 atoms): 12 s on 4 vCPUs (AMD EPYC).", "Our DFT code, r²SCAN+rVV10 single point, 4 runs (6 atoms): from 11 s (75 k-points, spin-polarised) to 20 s (196 k-points, spin-polarised, light settings) on 4 vCPUs (AMD EPYC), summing to 63 s.", "Our DFT code, r²SCAN+rVV10 relaxation, 2 runs (6 atoms): 15 s (243 k-points, 6 steps) and 16 s (576 k-points, 4 steps) on 16 vCPUs (AMD EPYC).", "Our DFT code, r²SCAN+rVV10 single point with band energies, 2 runs (6 atoms, 288 k-points): 15 s (bands at 157 k-points) and 22 s (bands at 429 k-points) on 16 vCPUs (AMD EPYC).", "Our DFT code, r²SCAN+rVV10 single point with band energies (6 atoms, 288 k-points, bands at 6 k-points): 18 s on 4 vCPUs (AMD EPYC).", "Our DFT code, r²SCAN+rVV10 single point with density of states (6 atoms, 144 k-points, 1,152-point k-mesh for the density of states): 9 s on 16 vCPUs (AMD EPYC).", "Our DFT code, r²SCAN+rVV10+SOC single point with density of states (6 atoms, 144 k-points, 1,152-point k-mesh for the density of states): 65 s on 16 vCPUs (AMD EPYC).", "Our DFT code, r²SCAN+rVV10+SOC single point with band energies (6 atoms, 144 k-points, bands at 9 k-points): 9 s on 16 vCPUs (AMD EPYC).", "Together these used 46 vCPU-minutes."]}}